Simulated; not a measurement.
{"formula": "BaZn2Si2O7", "space_group": "Cmcm", "property": "electronic permittivity and Born charges", "method": {"name": "HSE06 perturbation theory, with the ions held, on the structure from r²SCAN", "program": "dft", "known_error": "In our tests of HSE06 on 19 crystals without moments, the electronic permittivity was typically 2% from the measured one, and at worst 35% too low."}, "notes": ["The indices and the reflectance, at normal incidence, hold well below the gap and above the vibrations, and the polarisability is by Clausius and Mossotti's relation. A single permittivity is a mean over directions, and the single index and the reflectance follow from the mean electronic permittivity. The principal indices are listed lowest first, and the birefringence is their spread.", "Tensors have x along a and y in the plane of a and b, and a Born tensor is that of the atom at its site's listed position, with a row for each direction of the field. An element's sites are numbered in the structure's order.", "The structure's stability wasn't tested in HSE06.", "The remaining notes are on the crystal's structure and ground state.", "The gap in r²SCAN is typically 20 to 30% too narrow, by our tests."], "structure": {"cell": {"a": 12.962, "b": 7.843, "c": 6.621}, "sites": [["Ba", "4c", 0, 0.2331, 0.25], ["Zn", "8e", 0.2747, 0, 0], ["Si", "8g", 0.1188, 0.796, 0.25], ["O", "4c", 0, 0.8807, 0.25], ["O", "8g", 0.1928, 0.9662, 0.25], ["O", "16h", 0.1318, 0.3104, 0.5444]], "relaxed_in": "r²SCAN", "starting_structure": "a calculated one from the Materials Project"}, "values": {"electronic_permittivity": 2.77, "refractive_index": 1.67, "principal_refractive_indices": [1.644, 1.664, 1.688], "birefringence": 0.044, "reflectance_below_the_gap": 0.062, "electronic_polarisability_Å3_per_formula_unit": 14.9, "electronic_permittivity_tensor": [[2.77, 0, 0], [0, 2.7, 0], [0, 0, 2.85]], "born_charges_e": [{"site": "Ba", "mean": 2.69, "tensor": [[2.78, 0, 0], [0, 2.25, 0], [0, 0, 3.04]]}, {"site": "Zn", "mean": 2.1, "tensor": [[1.99, 0, 0], [0, 2.19, -0.07], [0, 0.1, 2.11]]}, {"site": "Si", "mean": 3.03, "tensor": [[3.15, 0.02, 0], [0.11, 2.88, 0], [0, 0, 3.06]]}, {"site": "O1", "mean": -1.94, "tensor": [[-2.92, 0, 0], [0, -1.66, 0], [0, 0, -1.25]]}, {"site": "O2", "mean": -1.84, "tensor": [[-1.82, -0.54, 0], [-0.51, -1.79, 0], [0, 0, -1.89]]}, {"site": "O3", "mean": -1.83, "tensor": [[-1.62, -0.35, -0.03], [-0.33, -1.79, 0.37], [-0.1, 0.37, -2.08]]}]}, "ground_state": {"method": "r²SCAN", "program": "dft", "energy_above_hull_meV_per_atom": 0, "magnetic_order": "none"}, "run_times": {"this_property": ["HSE06 single point (24 atoms, 8 k-points): 14 s on 16 vCPUs (Intel Xeon).", "HSE06 DFPT permittivity and Born charges with their ground state (24 atoms, 8 k-points, further k-points of its own for the field's response): 71 s on 16 vCPUs (Intel Xeon).", "Together these used 23 vCPU-minutes."]}}